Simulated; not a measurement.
{"formula": "Pd2ZrSn", "space_group": "Fm-3m", "property": "electron–phonon coupling and superconductivity", "method": {"name": "An attempt at harmonic phonons and their coupling to the electrons by linear response in r²SCAN, without spin–orbit coupling", "program": "dft", "known_error": "In our tests, several metals that have been made had an imaginary phonon in PBEsol, and of the 48 that didn't, three had one in r²SCAN."}, "values": {"electron_phonon_coupling_lambda": null, "superconducting_temperature_K": null}, "structure": {"cell": {"a": 6.593}, "sites": [["Pd", "8c", 0.25, 0.25, 0.25], ["Zr", "4a", 0, 0, 0], ["Sn", "4b", 0.5, 0.5, 0.5]], "relaxed_in": "r²SCAN", "starting_structure": "a calculated one from the Materials Cloud three-dimensional crystals database, as copied in the data set Massive Atomic Diversity"}, "ground_state": {"method": "r²SCAN", "program": "dft", "energy_above_hull_meV_per_atom": 47, "magnetic_order": "none"}, "notes_on_the_results": {"notes": ["No value is given. In r²SCAN it has an imaginary harmonic phonon, of 4.0i meV at q = (0.67, 0.67, 0) in the reciprocal axes of the cell that is given. The crystal may distort, or be held by its atoms' own motion, or the functional may be wrong. A mode this small can also come from too few k-points. In that phonon, Pd has 76% of the atoms' mean square displacement and Sn 16%. Of the mean square motion between Pd and its nearest neighbours (Zr and Sn), 6% is along the bonds and the rest across them."]}, "run_times": {"this_property": ["r²SCAN single point (4 atoms, 5×5×5 k-mesh): 2 s on 4 vCPUs (Intel Xeon 6975P-C).", "r²SCAN relaxation, 2 runs (4 atoms): 10 s (8×8×8 k-mesh, 2 steps) and 10 s (14×14×14 k-mesh, 4 steps) on 4 vCPUs.", "r²SCAN DFPT electron–phonon coupling with its ground state, Boltzmann resistivity and Eliashberg equations, stopped early after an imaginary phonon (4 atoms, 9×9×9 k-mesh, 3×3×3 q-mesh): 77 s on 16 vCPUs (Intel Xeon).", "Together these used 22 vCPU-minutes."]}}